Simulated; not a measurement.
{"formula": "Pt4AuZn5", "space_group": "P4/mmm", "property": "relaxed structure and formation energy", "method": {"name": "r²SCAN", "program": "our DFT code", "known_error": "On alloys and other crystals with few anions or none in our tests, it missed measured formation enthalpies by 0.05 eV per atom and volumes by 1.5% on average. Its competing phases and elements may have used any of our builds. Put on one zero, their energies agreed within 0.13 meV per atom in nine of ten, but about one magnetic run in fifty ended in another state."}, "notes": ["A learned potential took the relaxation's first steps, and DFT finished it. No distortion of lower symmetry was looked for, except any that an order of spins or orbitals brings, so the crystal may be unstable against one.", "The values with spin–orbit coupling rest on a further run, with no atom moved. All the others leave it out. In our tests on six compounds, our DFT code and VASP differed by 0.01 eV per atom on average in the coupling's effect on the formation energy.", "The hull is built from a list of measured and predicted phases of these elements, in the same method. Most of those were relaxed by a learned potential and then loosely by DFT, which in a few left the potential's cell as it was.", "In our tests the cohesive energies of 22 transition metals missed by 0.4 eV per atom on average, and a compound carries its elements' errors in proportion.", "The states at the Fermi level are averaged over about 0.1 eV.", "A label such as Pt1 counts that element's sites, in the structure's order.", "The formation energy is relative to fcc Pt, fcc Au and hcp Zn.", "Our list of phases has no other structure of this formula, so none was compared."], "values": {"formation_energy_eV_per_atom": -0.548, "energy_above_hull_meV_per_atom": 4, "cohesive_energy_eV_per_atom": 3.9, "band_gap_eV": 0.0, "states_at_fermi_level_per_eV_per_atom": 0.22, "unenhanced_sommerfeld_coefficient_mJ_per_K2_per_mol_of_atoms": 0.52, "density_g_per_cm3": 14.97, "volume_Å3_per_atom": 14.47, "magnetic_order": "none", "formation_energy_with_spin_orbit_eV_per_atom": -0.523, "band_gap_with_spin_orbit_eV": 0.0, "states_at_fermi_level_with_spin_orbit_per_eV_per_atom": 0.23, "dimensions_of_bonding": 3, "is_polar": false, "nearest_neighbours_Å": {"Pt–Zn": 2.64, "Au–Zn": 2.8}, "neighbours": {"Pt1": "8 Zn (4 at 2.64 and 4 at 2.68 Å) and 4 Pt at 2.86 Å [cuboctahedron]", "Pt2": "8 Zn at 2.66 Å and 4 Pt at 2.86 Å [cuboctahedron]", "Au": "8 Zn at 2.80 Å and 4 Au at 2.86 Å [cuboctahedron]", "Zn1": "8 Pt at 2.66 Å and 4 Zn at 2.86 Å [cuboctahedron]", "Zn2": "4 Pt at 2.64 Å, 4 Au at 2.80 Å and 4 Zn at 2.86 Å [cuboctahedron]", "Zn3": "8 Pt (4 at 2.66 and 4 at 2.68 Å) and 4 Zn at 2.86 Å [cuboctahedron]"}, "shortest_distances_of_other_pairs_Å": {"Pt–Au": 3.64}, "lowest_mixture_of_other_formulas": [{"formula": "PtZn", "space_group": "P4/mmm", "share_of_atoms": 0.8, "formation_energy_eV_per_atom": -0.632, "structure_is_from": "the Materials Project"}, {"formula": "AuZn", "space_group": "P2_13", "share_of_atoms": 0.2, "formation_energy_eV_per_atom": -0.232, "structure_is_by_analogy": true}], "energy_above_that_mixture_meV_per_atom": 4}, "structure": {"cell": {"a": 2.859, "c": 17.697}, "sites": [["Pt", "2g", 0, 0, 0.2055], ["Pt", "2g", 0, 0, 0.402], ["Au", "1a", 0, 0, 0], ["Zn", "1d", 0.5, 0.5, 0.5], ["Zn", "2h", 0.5, 0.5, 0.1098], ["Zn", "2h", 0.5, 0.5, 0.3046]], "relaxed_in": "r²SCAN", "before_relaxation": {"source": "a calculated one from the Alexandria database", "space_group": "P4/mmm", "cell": {"a": 2.882, "c": 18.001}, "sites": [["Pt", "2g", 0, 0, 0.2056], ["Pt", "2g", 0, 0, 0.402], ["Au", "1a", 0, 0, 0], ["Zn", "1d", 0.5, 0.5, 0.5], ["Zn", "2h", 0.5, 0.5, 0.1096], ["Zn", "2h", 0.5, 0.5, 0.3043]]}}, "notes_on_the_results": {"notes": ["The AuZn in the mixture lies 10 meV per atom below a measured form, which is in space group Pm-3m (COD 1510322).", "The relaxed crystal is itself among the listed phases, one from Alexandria.", "No lower state came from starting with parallel spins."]}, "run_times": {"relaxation_and_ground_state": ["The learned potential PET-MAD, first guess at the structure, which DFT may not use (10 atoms): 12 s on 4 vCPUs (AMD EPYC).", "Our DFT code, r²SCAN single point, 5 runs (10 atoms): from 10 s (64 k-points, spin-polarised) to 19 s (576 k-points) on 4 vCPUs (AMD EPYC), summing to 67 s.", "Our DFT code, r²SCAN relaxation, 2 runs (10 atoms): 7 s (324 k-points, 6 steps) and 9 s (576 k-points, 4 steps) on 16 vCPUs (AMD EPYC).", "Our DFT code, r²SCAN single point with band energies (10 atoms, 392 k-points, bands at 175 k-points): 10 s on 16 vCPUs (AMD EPYC).", "Our DFT code, r²SCAN single point with density of states (10 atoms, 162 k-points, 1,296-point k-mesh for the density of states): 23 s on 4 vCPUs (AMD EPYC).", "Our DFT code, r²SCAN+SOC single point with density of states (10 atoms, 162 k-points, 1,296-point k-mesh for the density of states): 13 s on 16 vCPUs (AMD EPYC).", "Together these used 17 vCPU-minutes."]}}